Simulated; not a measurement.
{"material": "Pnma GeSe(100) on I4/mmm Sr₄P₂O(001)", "family": "junctions of semiconductors and insulators", "design": {"substrate": "Sr4P2O", "film": "GeSe", "fit": 1}, "method": "One abrupt interface between two stoichiometric slabs in vacuum, at 0 K, with the film strained to the substrate. Indices are on the axes of each space group's standard setting. Each crystal was relaxed beforehand in r²SCAN+rVV10 in VASP. The learned potential PET-MAD ranked its faces and endings, and with D3 chose the arrangement, and but for magnetic metals and some other magnets set the film's thinning and inner displacements and each slab's far face, which DFT holds as they are. r²SCAN+rVV10 in our DFT code (PAW, 480 eV, dipole correction) relaxed up to 6 Å on each side of the interface, and the same atoms of each slab alone, for up to three pairs of endings. The values are those of the pair with the highest work of separation less the cost of its two cuts, which is the potential's less what the bare slabs gain in DFT. Band edges are those of the unstrained bulk crystals in HSE06, plus any spin–orbit shift from r²SCAN in VASP, lined up by the atoms' potentials in each slab's middle, and followed to the interface along any field there.", "check_against_measurements": {"summary": "The valence offsets were compared with published measurements on 103 pairs, whatever face was measured, and the conduction offsets on 40, many of them derived from measured gaps. They were 0.91 and 0.93 eV off (root mean square). Half of the valence offsets were within 0.38 eV, but 19 missed by over 1 eV, and the worst by 3.9 eV. Sorted afterwards, those with a face that is said to be made neutral by a partly filled plane, or with a warning of a field, did no better than predicting no change, and those with a gap of over 6 eV were about 1.2 eV off. The work and the dipole are unchecked. About a fifth of the library was added after this comparison: most of its magnets, ordered alloys and semimetals, every crystal of over 24 atoms, and those with Pr, Nd or a noble gas.", "properties": {"valence offset": {"bar": "missed, with a mean error in a change of 0.92 eV, against a bar of 0.35 and 1.76 for predicting no change", "least_change_taken_as_resolved": "0.95 eV"}, "conduction offset": {"bar": "missed, with a mean error in a change of 0.70 eV, against a bar of 0.35 and 1.42 for predicting no change", "least_change_taken_as_resolved": "0.95 eV"}}}, "known_limit": "Our DFT code often warns that a k-mesh, which is shifted off Γ, lacks the crystal's symmetry. For 107 bulk crystals with that warning, the HSE06 gaps were within 0.1 eV of VASP's. Its effect on the slabs is untested.", "warnings": ["Nothing tests how far the two crystals would react in time, or whether this interface could be grown. Other faces, endings or oxygen contents can give very different values."], "caution": "Some of these results are doubtful; see the notes after them.", "substrate": {"formula": "Sr4P2O", "space_group": "I4/mmm", "lattice_lengths_A": [4.796, 4.796, 15.947], "face": "(001)", "cells_in_the_ending": 1, "outer_planes_before_relaxing": "Sr, P at 0.6 Å, Sr₂O at 2.8 Å", "on_the_relaxed_bare_face": "each element's outermost atom lies at a depth of 0.0 Å for Sr, 0.6 Å for P and 2.5 Å for O", "hse06_gap_eV": 1.91, "r2scan_rvv10_gap_without_spin_orbit_coupling_eV": 1.52, "spin_orbit_coupling_included": true, "bare_ionisation_energy_eV": 3.77, "bare_electron_affinity_eV": 1.86}, "film": {"formula": "GeSe", "space_group": "Pnma", "lattice_lengths_A": [10.904, 3.785, 4.571], "face": "(100)", "cells_in_the_ending": 1, "outer_planes_before_relaxing": "GeSe, GeSe at 2.6 Å", "on_the_relaxed_bare_face": "each element's outermost atom lies at a depth of 0.0 Å for Ge and 0.2 Å for Se", "note": "The lattice lengths are the unstrained crystal's, and the bare levels the strained film's.", "hse06_gap_eV": 1.33, "r2scan_rvv10_gap_without_spin_orbit_coupling_eV": 1.04, "spin_orbit_coupling_included": true, "bare_ionisation_energy_eV": 5.0, "bare_electron_affinity_eV": 3.66}, "fit": "4 cells of GeSe(100) on 3 of Sr₄P₂O(001), with [001] along [010], in 69.0 Å² and 143 atoms; the film is strained by +4.9% and −5.0% in the plane and +0.1% along its normal", "values": {"valence_offset_eV": 0.33, "conduction_offset_eV": -0.24, "work_of_separation_J_per_m2": 0.94, "shortest_distance_across_A": 2.47, "interface_dipole_eV": 1.56, "alignment": "straddling (type I), with the lower conduction edge in GeSe and the higher valence edge in GeSe"}, "standard_errors": {}, "definitions": {"valence_offset_eV": "The film's valence edge less the substrate's.", "conduction_offset_eV": "The film's conduction edge less the substrate's.", "work_of_separation_J_per_m2": "The energy to part the interface into two relaxed slabs, with the film still strained.", "shortest_distance_across_A": "The shortest distance between an atom of the substrate and one of the film.", "interface_dipole_eV": "How far joining raises the film's levels against the substrate's, from where a common vacuum level puts them."}, "search": ["the learned potential PET-MAD, with D3's dispersion, relaxed 32 placings, and has a work of separation of 0.99 J/m² for this one", "Sr₄P₂O ends, before relaxing and in one cell of its face, in Sr, P at 0.6 Å, Sr₂O at 2.8 Å", "GeSe ends, before relaxing and in one cell of its face, in GeSe, GeSe at 2.6 Å"], "other_endings": [], "bonding": "shortest distance across 2.47 Å (Ge–P, the film's atom first); contacts within 1.17 times their covalent radii and 0.7 Å of both atoms' shortest: Ge–P 2.9 per nm² at 2.47 Å, Se–Sr 7.2 per nm² at 2.93–3.63 Å, Ge–Sr 2.9 per nm² at 3.19–3.20 Å", "structure": {"cell_A": [[4.796, 0.0, 0.0], [0.0, 14.388, 0.0], [0.0, 0.0, 64.0]], "symbols": "Sr P Sr Sr O P Sr Sr P Sr Sr O P Sr Sr P Sr Sr O P Sr Sr P Sr Sr O P Sr Sr P Sr Sr O P Sr Sr P Sr Sr O P Sr Sr P Sr Sr O P Sr Sr P Sr Sr O P Sr Sr P Sr Sr O P Sr Ge Se Se Ge Ge Se Se Ge Ge Se Se Ge Ge Se Se Ge Ge Se Se Ge Ge Se Se Ge Ge Se Se Ge Ge Se Se Ge Ge Se Se Ge Ge Se Se Ge Ge Se Se Ge Ge Se Se Ge Ge Se Se Ge Ge Se Se Ge Ge Se Se Ge Ge Se Se Ge Ge Se Se Ge Ge Se Se Ge Ge Se Se Ge Ge Se Se Ge", "substrate_atoms": 63, "positions_from_the_learned_potential_A": [[0.0, 0.01, 7.6], [2.39, 2.39, 8.17], [2.4, 14.39, 10.31], [4.79, 2.4, 10.31], [4.8, 14.39, 10.19], [2.4, 2.4, 12.52], [0.0, 0.0, 13.16], [2.4, 2.4, 15.55], [4.8, 4.8, 16.19], [0.0, 2.4, 18.34], [2.4, 0.0, 18.34], [2.4, 2.4, 18.34], [0.0, 0.0, 20.5], [2.4, 2.4, 21.13], [0.0, 0.0, 23.52], [2.4, 2.4, 24.16], [2.43, 0.0, 26.24], [0.03, 2.43, 26.34], [0.03, 0.0, 26.32], [2.54, 2.35, 28.44], [4.55, 5.08, 29.37], [0.0, 4.81, 7.6], [2.39, 7.19, 8.17], [2.4, 4.8, 10.31], [4.79, 7.19, 10.31], [4.8, 4.79, 10.19], [2.4, 7.19, 12.52], [0.0, 4.8, 13.16], [2.4, 7.19, 15.55], [4.8, 9.59, 16.19], [0.0, 7.19, 18.34], [2.4, 4.8, 18.34], [2.4, 7.19, 18.34], [0.0, 4.8, 20.5], [2.4, 7.19, 21.13], [0.0, 4.8, 23.52], [2.4, 7.19, 24.16], [2.38, 4.82, 26.34], [4.78, 7.19, 26.26], [4.78, 4.8, 26.13], [2.32, 7.19, 28.39], [4.57, 9.34, 29.32], [0.0, 9.6, 7.6], [2.39, 11.98, 8.17], [2.4, 9.59, 10.31], [4.79, 11.99, 10.31], [4.8, 9.59, 10.19], [2.4, 11.99, 12.52], [0.0, 9.59, 13.16], [2.4, 11.99, 15.55], [4.8, 14.39, 16.19], [0.0, 11.99, 18.34], [2.4, 9.59, 18.34], [2.4, 11.99, 18.34], [0.0, 9.59, 20.5], [2.4, 11.99, 21.13], [0.0, 9.59, 23.52], [2.4, 11.99, 24.16], [2.38, 9.57, 26.34], [0.03, 11.97, 26.33], [4.77, 9.59, 26.18], [2.53, 12.04, 28.43], [0.02, 0.0, 29.04], [3.9, 3.6, 56.4], [0.85, 1.8, 56.16], [3.26, 3.6, 53.92], [1.52, 1.81, 53.68], [0.33, 3.6, 50.88], [3.39, 1.8, 50.6], [0.99, 3.6, 48.39], [2.73, 1.81, 48.1], [3.89, 3.59, 45.42], [0.83, 1.8, 45.13], [3.23, 3.61, 42.93], [1.49, 1.8, 42.64], [0.33, 3.6, 39.96], [3.39, 1.8, 39.68], [0.99, 3.6, 37.47], [2.73, 1.81, 37.18], [4.18, 3.44, 34.55], [1.01, 1.75, 34.06], [3.44, 3.63, 31.9], [1.88, 1.96, 30.81], [3.9, 7.2, 56.4], [0.85, 5.4, 56.16], [3.26, 7.2, 53.92], [1.52, 5.4, 53.68], [0.33, 7.2, 50.88], [3.39, 5.39, 50.6], [0.99, 7.2, 48.39], [2.73, 5.4, 48.1], [3.89, 7.19, 45.42], [0.83, 5.4, 45.13], [3.23, 7.2, 42.93], [1.49, 5.4, 42.64], [0.33, 7.2, 39.96], [3.39, 5.39, 39.68], [0.99, 7.2, 37.47], [2.73, 5.4, 37.18], [4.17, 7.2, 34.51], [1.08, 5.36, 34.23], [3.47, 7.19, 31.96], [1.72, 5.38, 31.84], [3.9, 10.8, 56.4], [0.85, 9.0, 56.16], [3.26, 10.8, 53.92], [1.52, 9.0, 53.68], [0.33, 10.8, 50.88], [3.39, 8.99, 50.6], [0.99, 10.79, 48.39], [2.73, 9.0, 48.1], [3.89, 10.79, 45.42], [0.83, 9.0, 45.13], [3.23, 10.8, 42.93], [1.49, 9.0, 42.64], [0.33, 10.8, 39.96], [3.39, 8.99, 39.68], [0.99, 10.79, 37.47], [2.73, 9.0, 37.18], [4.17, 10.94, 34.53], [1.08, 9.03, 34.21], [3.45, 10.76, 31.87], [1.72, 9.0, 31.82], [3.9, 0.01, 56.4], [0.85, 12.6, 56.16], [3.26, 0.01, 53.92], [1.52, 12.6, 53.68], [0.33, 0.0, 50.88], [3.39, 12.59, 50.6], [0.99, 0.0, 48.39], [2.73, 12.6, 48.1], [3.89, 14.39, 45.42], [0.83, 12.59, 45.13], [3.23, 0.01, 42.93], [1.49, 12.59, 42.64], [0.33, 0.0, 39.96], [3.39, 12.59, 39.68], [0.99, 0.0, 37.47], [2.73, 12.6, 37.18], [4.12, 14.39, 34.33], [1.01, 12.63, 34.06], [3.32, 0.0, 31.58], [1.89, 12.42, 30.81]], "relaxed_positions_A": [[0.0, 0.01, 7.6], [2.39, 2.39, 8.17], [2.4, 14.39, 10.31], [4.79, 2.4, 10.31], [4.8, 14.39, 10.19], [2.4, 2.4, 12.52], [0.0, 0.0, 13.16], [2.4, 2.4, 15.55], [4.8, 4.8, 16.19], [0.0, 2.4, 18.34], [2.4, 0.0, 18.34], [2.4, 2.4, 18.34], [0.0, 0.0, 20.5], [2.4, 2.4, 21.13], [0.0, 0.0, 23.52], [2.4, 2.4, 24.16], [2.41, 0.0, 26.24], [0.03, 2.42, 26.29], [0.02, 0.0, 26.26], [2.52, 2.34, 28.43], [4.58, 5.06, 29.32], [0.0, 4.81, 7.6], [2.39, 7.19, 8.17], [2.4, 4.8, 10.31], [4.79, 7.19, 10.31], [4.8, 4.79, 10.19], [2.4, 7.19, 12.52], [0.0, 4.8, 13.16], [2.4, 7.19, 15.55], [4.8, 9.59, 16.19], [0.0, 7.19, 18.34], [2.4, 4.8, 18.34], [2.4, 7.19, 18.34], [0.0, 4.8, 20.5], [2.4, 7.19, 21.13], [0.0, 4.8, 23.52], [2.4, 7.19, 24.16], [2.38, 4.83, 26.34], [4.78, 7.19, 26.24], [4.77, 4.8, 26.17], [2.31, 7.19, 28.4], [4.6, 9.35, 29.28], [0.0, 9.6, 7.6], [2.39, 11.98, 8.17], [2.4, 9.59, 10.31], [4.79, 11.99, 10.31], [4.8, 9.59, 10.19], [2.4, 11.99, 12.52], [0.0, 9.59, 13.16], [2.4, 11.99, 15.55], [4.8, 14.39, 16.19], [0.0, 11.99, 18.34], [2.4, 9.59, 18.34], [2.4, 11.99, 18.34], [0.0, 9.59, 20.5], [2.4, 11.99, 21.13], [0.0, 9.59, 23.52], [2.4, 11.99, 24.16], [2.38, 9.56, 26.34], [0.03, 11.97, 26.29], [4.77, 9.59, 26.21], [2.51, 12.05, 28.43], [-0.04, 0.0, 29.03], [3.93, 3.6, 56.37], [0.88, 1.8, 56.13], [3.29, 3.6, 53.89], [1.54, 1.8, 53.65], [0.35, 3.6, 50.85], [3.41, 1.79, 50.57], [1.02, 3.59, 48.36], [2.75, 1.8, 48.07], [3.91, 3.59, 45.39], [0.86, 1.8, 45.1], [3.26, 3.6, 42.9], [1.52, 1.8, 42.61], [0.35, 3.6, 39.93], [3.41, 1.79, 39.65], [1.02, 3.59, 37.44], [2.75, 1.8, 37.15], [4.18, 3.45, 34.5], [1.03, 1.75, 34.07], [3.49, 3.63, 31.87], [1.91, 1.97, 30.79], [3.93, 7.19, 56.37], [0.88, 5.4, 56.13], [3.29, 7.19, 53.89], [1.54, 5.4, 53.65], [0.35, 7.19, 50.85], [3.41, 5.39, 50.57], [1.02, 7.19, 48.36], [2.75, 5.4, 48.07], [3.91, 7.19, 45.39], [0.86, 5.39, 45.1], [3.26, 7.2, 42.9], [1.52, 5.39, 42.61], [0.35, 7.19, 39.93], [3.41, 5.39, 39.65], [1.02, 7.19, 37.44], [2.75, 5.4, 37.15], [4.18, 7.19, 34.5], [1.1, 5.36, 34.21], [3.49, 7.19, 31.98], [1.76, 5.38, 31.81], [3.93, 10.79, 56.37], [0.88, 8.99, 56.13], [3.29, 10.79, 53.89], [1.54, 8.99, 53.65], [0.35, 10.79, 50.85], [3.41, 8.99, 50.57], [1.02, 10.79, 48.36], [2.75, 8.99, 48.07], [3.91, 10.78, 45.39], [0.86, 8.99, 45.1], [3.26, 10.8, 42.9], [1.52, 8.99, 42.61], [0.35, 10.79, 39.93], [3.41, 8.99, 39.65], [1.02, 10.79, 37.44], [2.75, 8.99, 37.15], [4.17, 10.92, 34.49], [1.1, 9.02, 34.2], [3.49, 10.75, 31.86], [1.76, 8.99, 31.79], [3.93, -0.0, 56.37], [0.88, 12.59, 56.13], [3.29, 0.0, 53.89], [1.54, 12.59, 53.65], [0.35, -0.0, 50.85], [3.41, 12.58, 50.57], [1.02, -0.0, 48.36], [2.75, 12.59, 48.07], [3.91, 14.38, 45.39], [0.86, 12.59, 45.1], [3.26, 0.0, 42.9], [1.52, 12.59, 42.61], [0.35, -0.0, 39.93], [3.41, 12.58, 39.65], [1.02, -0.0, 37.44], [2.75, 12.59, 37.15], [4.15, 14.38, 34.39], [1.02, 12.63, 34.06], [3.34, -0.0, 31.6], [1.91, 12.42, 30.79]], "largest_force_eV_per_A": 0.053}, "notes_on_the_results": {"warnings": ["The calculated cell of GeSe differs in shape from its measured one by over 5%, so the fit and the strains may not be the real crystal's."]}, "run_times": ["structure search with the learned potential PET-MAD and D3 (143 atoms): 237 s on 16 vCPUs (AMD EPYC).", "r²SCAN+rVV10 potentials and edges of a bulk crystal in our DFT code, 2 runs (7 to 8 atoms): 6 to 7 s each on 16 vCPUs (AMD EPYC).", "HSE06 band edges of a bulk crystal in our DFT code, 2 runs (7 to 8 atoms): 9 to 10 s each on 16 vCPUs (AMD EPYC).", "r²SCAN+rVV10 relaxation of a slab in our DFT code, 3 runs (63 to 143 atoms): 91 to 900 s each on 16 vCPUs (Intel Xeon).", "r²SCAN+rVV10 single point of a slab in our DFT code, 3 runs (63 to 143 atoms): 73 to 499 s each on 16 vCPUs (Intel Xeon)."]}